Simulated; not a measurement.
{"material": "amorphous SiO₂/largely crystalline HfO₂ with an oxide layer of 50% La and 50% W, at 10.9×10¹⁴ cations/cm²", "family": "thinner and thicker dipole layers between amorphous silica and largely crystalline hafnia", "design": {"dopant": "W", "codopant": "La", "share": 50, "cations": 12}, "added_cations_1e14_per_cm2": {"La": 5.44, "W": 5.44}, "method": "Learned potentials made this structure. NEP89 quenched the two films, and PET-MAD relaxed them, and then, with every mass set to 25 u, melted the middle of the stack at 5000 K, held it at 3200 K for 4.5 ps, cooled it to 1400 K in 9 ps and then to 100 K, and relaxed it. r²SCAN at 500 eV (PAW, Γ point, dipole correction) then relaxed it for up to 12 steps, towards 0.12 eV/Å. Atoms tagged 0 stayed where the potentials put them, and those tagged 2 moved as one body. The undoped stacks' and crystalline oxides' values were calculated beforehand in the DFT code, with the same PAW files. A threshold shift is the vacuum step of a blank, which is the same stack with a layer of HfO₂, less this stack's. The blank's layer has as many cations as this one. What HSE06 adds to the blank is taken from a blank with eight. No cell was tested for whether bonds still join the silica to the hafnia.", "check_against_measurements": "At this dose the method failed its check. With La, Al and Y, mean shifts from the blank were 0.37 V off, where predicting no shift gives 0.29, though the three came out in the measured order. From the stack with no layer, which wasn't the check's zero, they were 0.20 V off. The measured values were interpolated or scaled from other doses, and the other elements and quantities are unchecked at this one. Measured with La alone, in other stacks: −55 mV for each 10¹⁴/cm² (Suarez-Segovia et al., IEEE Electron Device Letters), and −0.35 V from a cap of unknown dose (Sato et al., VLSI Symposium 2008). No measured shift was compared for W.", "limits": "There is no silicon channel, gate metal or fixed charge, and the layer was put at the interface by hand. The potentials have no explicit long-range electrostatics. PET-MAD's energies favour large dipoles more than r²SCAN's do, so it probably exaggerates differences between layers. The slab's free faces can set its gap. The melt's height is fixed by an assumed volume for each oxide, which the added thickness mostly repeats.", "note": "This is one small glass. Its step scatters from glass to glass by 0.6 to 1.2 V, depending on the layer, so only the mean of many is a prediction. A state's shares are as the DFT code divides it among the atoms, and another division would give other shares.", "zero_of_the_shifts": "The blank only adds HfO₂ to HfO₂, which should shift nothing, yet its vacuum step lies 0.41 ± 0.05 V from that of the stack with no layer, for an unknown cause. So the zero of these shifts is unsure by about that much, and those from the blank were mostly more negative than the measured ones.", "threshold_shift_of_all_cells_V": {"mean": -0.725, "standard_error": 0.071, "cells": 125, "mean_from_the_stack_with_no_layer": -0.318}, "r2SCAN": {"vacuum_step_hafnia_less_silica_eV": 0.079, "slab_gap_eV": 2.917, "highest_filled_state_shares": {"O": 0.95, "Si": 0.0, "Hf": 0.05, "La": 0.0, "W": 0.0}, "lowest_empty_state_shares": {"O": 0.39, "Si": 0.0, "Hf": 0.0, "La": 0.07, "W": 0.54}, "threshold_shift_V": -1.872, "largest_force_left_eV_per_angstrom": 0.092, "dopants": {"La": {"effective_coordination_number": 5.67, "oxygen_bond_angstrom": 2.446, "share_of_its_oxygens_on_Si": 0.0, "share_of_its_oxygens_on_Hf": 0.39}, "W": {"effective_coordination_number": 4.14, "oxygen_bond_angstrom": 1.806, "share_of_its_oxygens_on_Si": 0.0, "share_of_its_oxygens_on_Hf": 0.16}}, "Si_O_Si_bridges": 48, "oxygens_on_one_Si": 0, "O_O_bonds": 0}, "structure_from_the_learned_potentials": {"cell_angstrom": [10.5, 10.5, 32.0], "elements": "O O O O O O Si Si Si O O O Si O Si Si Si Si O O O O O Si O O O Si O O Si O O O Si O O O Si O O Si O O O O O Si Si O Si O O O O O Si O O Si O Si O Si Si Si O O Si O O O O Hf Hf O Hf Hf O O Hf O O O Hf O O O O O O O Hf O Hf O O O O O Hf Hf O O O Hf Hf Hf O Hf O Hf O O O Hf O Hf O O O O O Hf O O O O O Hf O O Hf O Hf O O O Hf O O Hf Hf O O O La O O O O O O O La O O O O La W W O La W O O O W O O W La O La O O O O W O O O", "tags": "110011000000110100011000011101011011011011000001000010111000010101010111122221121222212121222121212221222112111121121212212111122212111111112212111111111111111111111111111111111111111", "positions_angstrom": [[9.128, 0.092, 16.448], [2.903, 5.48, 10.593], [2.245, 6.961, 5.954], [9.739, 0.756, 5.167], [1.095, 1.115, 11.197], [7.346, 10.158, 9.946], [4.377, 3.445, 6.735], [8.325, 4.834, 6.516], [2.793, 5.748, 6.882], [3.972, 4.904, 6.103], [1.731, 2.239, 8.806], [9.006, 8.667, 5.495], [4.988, 0.154, 12.033], [4.106, 9.392, 12.648], [6.05, 4.673, 8.744], [7.846, 0.272, 11.38], [5.438, 9.182, 6.572], [8.047, 7.608, 6.292], [8.058, 1.578, 6.938], [3.126, 2.747, 10.887], [3.632, 7.919, 10.504], [2.16, 9.079, 7.705], [0.265, 2.458, 6.744], [9.608, 6.411, 8.527], [4.755, 3.789, 8.296], [7.111, 3.935, 9.716], [2.768, 6.944, 12.758], [0.445, 10.137, 11.239], [3.973, 8.956, 5.896], [8.622, 4.275, 11.808], [6.451, 1.424, 6.816], [7.793, 1.89, 11.317], [3.289, 4.244, 12.87], [10.213, 9.863, 7.374], [10.079, 4.759, 11.18], [0.407, 3.519, 10.547], [1.187, 9.284, 5.297], [5.41, 5.955, 9.571], [4.183, 3.059, 12.095], [9.506, 5.06, 7.628], [9.697, 5.92, 10.091], [2.416, 5.458, 12.15], [5.422, 9.258, 8.215], [1.712, 4.614, 7.354], [3.032, 2.526, 6.622], [6.487, 8.022, 6.165], [5.645, 2.652, 6.104], [3.854, 6.485, 9.712], [9.346, 2.083, 6.078], [3.34, 6.514, 8.195], [2.411, 8.58, 6.169], [6.914, 4.845, 7.363], [6.573, 10.368, 12.393], [8.411, 7.38, 7.901], [0.393, 9.518, 9.772], [9.363, 10.248, 11.748], [1.607, 2.426, 10.387], [0.404, 7.352, 8.298], [8.251, 6.157, 5.579], [1.647, 2.975, 7.376], [6.047, 0.08, 6.012], [2.977, 8.362, 11.955], [5.942, 1.275, 8.349], [7.298, 3.431, 11.238], [10.173, 9.781, 5.754], [5.895, 10.425, 9.23], [8.738, 3.546, 5.594], [4.818, 0.179, 10.43], [0.667, 8.96, 8.318], [6.508, 7.765, 14.842], [1.556, 9.166, 11.969], [4.432, 1.531, 12.738], [7.254, 6.528, 21.2], [2.056, 4.37, 25.3], [9.053, 4.364, 25.306], [0.304, 0.228, 25.009], [0.309, 6.953, 26.402], [7.317, 7.916, 22.718], [5.565, 9.341, 23.147], [7.307, 5.479, 25.022], [9.038, 0.078, 21.435], [7.307, 0.23, 25.015], [5.558, 5.81, 26.833], [0.288, 2.95, 24.818], [3.805, 1.7, 26.401], [9.037, 9.338, 23.128], [2.054, 0.56, 26.818], [5.705, 5.394, 19.5], [5.552, 2.998, 26.786], [2.022, 6.802, 22.916], [2.064, 8.253, 26.765], [3.823, 8.202, 24.813], [0.3, 1.702, 26.4], [9.098, 6.793, 22.834], [3.814, 6.955, 26.401], [3.783, 3.999, 21.206], [9.06, 8.251, 26.778], [0.366, 6.566, 21.016], [2.06, 5.814, 26.824], [2.047, 3.0, 26.768], [5.559, 9.615, 25.297], [0.298, 7.929, 22.682], [9.056, 0.555, 26.826], [3.808, 0.23, 25.007], [5.564, 8.252, 26.776], [7.331, 2.676, 22.693], [5.584, 0.115, 21.55], [5.558, 4.364, 25.309], [0.803, 6.545, 16.403], [3.801, 2.655, 22.71], [3.814, 1.193, 21.255], [5.479, 5.326, 21.516], [5.55, 0.555, 26.824], [9.104, 1.542, 22.874], [5.542, 6.828, 22.976], [7.303, 1.701, 26.408], [7.291, 1.231, 21.181], [9.055, 9.614, 25.299], [5.576, 1.578, 22.991], [9.062, 5.808, 26.83], [3.813, 2.951, 24.82], [2.054, 4.095, 23.149], [3.811, 5.477, 25.016], [2.051, 0.09, 21.505], [8.63, 5.698, 14.823], [5.594, 4.062, 23.146], [3.859, 0.069, 17.157], [9.046, 2.998, 26.784], [7.301, 2.948, 24.823], [2.057, 9.619, 25.293], [1.995, 1.574, 22.925], [0.305, 5.476, 25.016], [3.803, 7.912, 22.685], [2.062, 9.338, 23.125], [0.293, 2.71, 22.663], [9.026, 4.074, 23.125], [6.774, 5.994, 17.097], [6.516, 9.307, 17.225], [2.095, 5.314, 21.471], [0.303, 4.072, 21.19], [0.303, 8.201, 24.816], [7.311, 6.955, 26.408], [9.046, 5.306, 21.364], [7.313, 8.2, 24.818], [3.034, 8.443, 15.356], [2.24, 2.499, 19.19], [5.172, 9.588, 15.3], [8.633, 8.424, 18.332], [8.936, 5.559, 19.268], [7.363, 3.951, 21.09], [2.211, 10.288, 19.377], [5.765, 5.125, 14.438], [4.521, 3.656, 17.932], [7.292, 1.384, 17.711], [6.508, 7.428, 19.055], [1.889, 3.728, 16.77], [5.738, 3.553, 11.824], [3.799, 6.502, 21.198], [4.1, 8.115, 18.419], [10.328, 4.305, 15.58], [6.92, 6.07, 15.285], [3.888, 9.822, 18.766], [5.466, 10.39, 19.42], [0.47, 1.214, 18.375], [2.818, 3.894, 18.287], [0.3, 8.71, 14.52], [6.822, 0.917, 15.066], [0.267, 9.238, 21.142], [8.051, 10.13, 17.784], [7.292, 9.186, 21.124], [0.925, 9.182, 17.279], [8.041, 1.977, 15.838], [7.033, 3.869, 18.559], [0.321, 1.266, 20.977], [0.083, 7.116, 18.816], [3.827, 9.214, 21.11], [7.248, 3.537, 16.069], [2.178, 5.362, 19.177], [0.755, 5.276, 12.278], [1.31, 8.217, 15.812], [9.234, 2.4, 14.569], [9.572, 2.743, 17.155], [9.021, 0.238, 19.276]]}, "structure_after_r2SCAN": {"cell_angstrom": [10.5, 10.5, 32.0], "elements": "O O O O O O Si Si Si O O O Si O Si Si Si Si O O O O O Si O O O Si O O Si O O O Si O O O Si O O Si O O O O O Si Si O Si O O O O O Si O O Si O Si O Si Si Si O O Si O O O O Hf Hf O Hf Hf O O Hf O O O Hf O O O O O O O Hf O Hf O O O O O Hf Hf O O O Hf Hf Hf O Hf O Hf O O O Hf O Hf O O O O O Hf O O O O O Hf O O Hf O Hf O O O Hf O O Hf Hf O O O La O O O O O O O La O O O O La W W O La W O O O W O O W La O La O O O O W O O O", "tags": "110011000000110100011000011101011011011011000001000010111000010101010111122221121222212121222121212221222112111121121212212111122212111111112212111111111111111111111111111111111111111", "positions_angstrom": [[8.959, 0.407, 16.544], [2.919, 5.479, 10.59], [2.245, 6.961, 5.954], [9.739, 0.756, 5.167], [1.103, 1.103, 11.188], [7.346, 10.158, 9.936], [4.377, 3.445, 6.735], [8.325, 4.834, 6.516], [2.793, 5.748, 6.882], [3.972, 4.904, 6.103], [1.731, 2.239, 8.806], [9.006, 8.667, 5.495], [4.99, 0.155, 12.025], [4.097, 9.41, 12.624], [6.05, 4.673, 8.744], [7.849, 0.278, 11.373], [5.438, 9.182, 6.572], [8.047, 7.608, 6.292], [8.058, 1.578, 6.938], [3.13, 2.738, 10.887], [3.637, 7.922, 10.498], [2.16, 9.079, 7.705], [0.265, 2.458, 6.744], [9.608, 6.411, 8.527], [4.755, 3.789, 8.296], [7.11, 3.933, 9.708], [2.784, 6.949, 12.758], [0.445, 10.128, 11.244], [3.973, 8.956, 5.896], [8.629, 4.285, 11.794], [6.451, 1.424, 6.816], [7.811, 1.896, 11.281], [3.313, 4.25, 12.854], [10.213, 9.863, 7.374], [10.092, 4.759, 11.182], [0.415, 3.516, 10.549], [1.187, 9.284, 5.297], [5.414, 5.961, 9.557], [4.192, 3.059, 12.093], [9.506, 5.06, 7.628], [9.7, 5.914, 10.08], [2.434, 5.466, 12.152], [5.422, 9.258, 8.215], [1.712, 4.614, 7.354], [3.032, 2.526, 6.622], [6.487, 8.022, 6.165], [5.645, 2.652, 6.104], [3.858, 6.49, 9.715], [9.346, 2.083, 6.078], [3.34, 6.514, 8.195], [2.411, 8.58, 6.169], [6.914, 4.845, 7.363], [6.575, 10.401, 12.379], [8.411, 7.38, 7.901], [0.396, 9.523, 9.766], [9.361, 10.248, 11.725], [1.611, 2.418, 10.393], [0.404, 7.352, 8.298], [8.251, 6.157, 5.579], [1.647, 2.975, 7.376], [6.047, 0.08, 6.012], [2.986, 8.366, 11.957], [5.942, 1.275, 8.349], [7.309, 3.433, 11.234], [10.173, 9.781, 5.754], [5.895, 10.427, 9.233], [8.738, 3.546, 5.594], [4.819, 0.192, 10.421], [0.667, 8.96, 8.318], [6.244, 8.095, 14.786], [1.552, 9.145, 11.956], [4.428, 1.531, 12.738], [7.159, 6.728, 21.239], [1.966, 4.556, 25.323], [8.963, 4.55, 25.329], [0.214, 0.414, 25.031], [0.219, 7.139, 26.424], [7.231, 8.1, 22.759], [5.463, 9.528, 23.172], [7.217, 5.665, 25.044], [8.942, 0.283, 21.481], [7.217, 0.416, 25.038], [5.468, 5.996, 26.855], [0.198, 3.136, 24.84], [3.715, 1.886, 26.424], [8.971, 9.528, 23.16], [1.964, 0.746, 26.841], [5.594, 5.648, 19.518], [5.462, 3.184, 26.808], [1.931, 6.992, 22.935], [1.974, 8.439, 26.787], [3.733, 8.388, 24.836], [0.21, 1.888, 26.423], [9.01, 6.978, 22.86], [3.724, 7.142, 26.423], [3.695, 4.201, 21.23], [8.97, 8.437, 26.801], [0.27, 6.755, 21.056], [1.97, 6.0, 26.847], [1.957, 3.186, 26.79], [5.469, 9.801, 25.319], [0.203, 8.121, 22.707], [8.966, 0.741, 26.849], [3.718, 0.416, 25.029], [5.474, 8.438, 26.799], [7.238, 2.889, 22.715], [5.511, 0.311, 21.6], [5.468, 4.55, 25.332], [0.584, 6.957, 16.451], [3.717, 2.854, 22.727], [3.737, 1.395, 21.233], [5.384, 5.533, 21.537], [5.46, 0.741, 26.847], [9.022, 1.745, 22.904], [5.444, 7.019, 23.004], [7.213, 1.888, 26.431], [7.193, 1.432, 21.249], [8.965, 9.8, 25.322], [5.472, 1.773, 23.025], [8.972, 5.994, 26.853], [3.723, 3.137, 24.842], [1.956, 4.29, 23.157], [3.721, 5.663, 25.039], [1.969, 0.299, 21.537], [8.504, 6.155, 14.778], [5.516, 4.258, 23.158], [3.81, 0.352, 17.3], [8.956, 3.184, 26.807], [7.211, 3.134, 24.846], [1.967, 9.805, 25.316], [1.927, 1.77, 22.947], [0.215, 5.662, 25.038], [3.71, 8.106, 22.71], [1.964, 9.526, 23.126], [0.21, 2.912, 22.685], [8.932, 4.275, 23.132], [6.66, 6.324, 17.06], [6.407, 9.568, 17.182], [2.005, 5.514, 21.479], [0.205, 4.257, 21.19], [0.213, 8.387, 24.838], [7.221, 7.141, 26.43], [8.955, 5.51, 21.373], [7.223, 8.386, 24.841], [2.855, 8.799, 15.374], [2.16, 2.776, 18.914], [5.015, 9.961, 15.381], [8.478, 8.788, 18.43], [8.832, 5.87, 19.265], [7.278, 4.153, 21.081], [2.113, 10.477, 19.434], [5.72, 5.376, 14.42], [4.406, 4.076, 17.781], [7.085, 1.718, 17.748], [6.433, 7.7, 19.106], [1.795, 4.31, 16.592], [5.748, 3.541, 11.814], [3.707, 6.715, 21.224], [3.965, 8.351, 18.415], [10.087, 4.711, 15.723], [6.78, 6.44, 15.25], [3.823, 10.028, 18.881], [5.501, 10.466, 19.465], [0.364, 1.38, 18.431], [2.699, 4.266, 18.134], [0.147, 9.125, 14.532], [6.769, 1.259, 15.078], [0.134, 9.394, 21.107], [7.821, 10.503, 17.87], [7.228, 9.386, 21.19], [0.779, 9.603, 17.29], [8.07, 2.238, 15.828], [6.912, 4.174, 18.541], [0.257, 1.451, 21.023], [-0.058, 7.547, 18.944], [3.758, 9.418, 21.104], [7.392, 3.874, 16.077], [2.081, 5.621, 19.191], [0.772, 5.298, 12.252], [1.129, 8.605, 15.839], [9.239, 2.653, 14.556], [9.538, 2.948, 17.174], [8.844, 0.578, 19.35]]}, "run_times": ["melt and quench of 2 cells with the learned potential PET-MAD, 64 runs (183 atoms): 2,870 to 6,989 s each on 4 vCPUs (AMD EPYC, Intel Xeon).", "r²SCAN relaxation, 127 runs (183 atoms): 169 to 1,057 s each on 16 vCPUs (AMD EPYC, Intel Xeon).", "HSE06 single point, 3 runs (183 atoms): 567 to 1,254 s each on 16 vCPUs (AMD EPYC, Intel Xeon)."]}